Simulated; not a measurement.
{"formula": "CaLa2HfO6", "space_group": "R3", "property": "infrared spectrum", "method": {"name": "r²SCAN, from the harmonic vibrations at Γ and the Born charges", "program": "dft", "known_error": "In our tests of r²SCAN on 200 measured infrared and Raman lines of 41 crystals, half of the frequencies were within 1.6% and nine in ten within 7%, soft ones worst, but no intensity was compared with a measurement."}, "notes": ["By symmetry, the optical modes are 9A + 9E, seen in both Raman and infrared spectra.", "Only a few kinds of bond are examined in naming a mode's motion, so it may also stretch others.", "The lines are at their harmonic, transverse frequencies. Stability away from Γ wasn't calculated. Intensities are areas, averaged over directions and for a mole of the formula as it's written. A relative one has the largest as 100. Brackets give the direction of the field that is absorbed. Only the main shares of the kinetic energy are given.", "The values leave out spin–orbit coupling.", "The remaining notes are on the crystal's structure and ground state.", "The gap in r²SCAN is typically 20 to 30% too narrow, by our tests."], "values": {"infrared_active_lines": 18, "strongest_line_cm-1": 309, "its_intensity_km_per_mol": 4401, "total_intensity_km_per_mol": 9415, "highest_polar_longitudinal_frequency_cm-1": 669, "lines": [{"frequency_cm-1": 106, "symmetry": "A (∥ c)", "relative_intensity": 1, "raman_active": true, "kinetic_energy": "La 80%, Hf 17%"}, {"frequency_cm-1": 129, "symmetry": "E (⊥ c)", "relative_intensity": 0, "raman_active": true, "kinetic_energy": "La 77%, O 18%"}, {"frequency_cm-1": 145, "symmetry": "A (∥ c)", "relative_intensity": 12, "raman_active": true, "kinetic_energy": "La 64%, O 20%"}, {"frequency_cm-1": 150, "symmetry": "E (⊥ c)", "relative_intensity": 12, "raman_active": true, "kinetic_energy": "La 43%, Hf 30%, O 25%"}, {"frequency_cm-1": 212, "symmetry": "E (⊥ c)", "relative_intensity": 0, "raman_active": true, "kinetic_energy": "O 78%, La 19%", "motion": "turns HfO₆ groups"}, {"frequency_cm-1": 228, "symmetry": "E (⊥ c)", "relative_intensity": 18, "raman_active": true, "kinetic_energy": "O 71%, Hf 20%", "motion": "bends HfO₆ groups"}, {"frequency_cm-1": 247, "symmetry": "A (∥ c)", "relative_intensity": 28, "raman_active": true, "kinetic_energy": "O 61%, Hf 35%", "motion": "bends HfO₆ groups"}, {"frequency_cm-1": 262, "symmetry": "A (∥ c)", "relative_intensity": 3, "raman_active": true, "kinetic_energy": "Ca 84%"}, {"frequency_cm-1": 270, "symmetry": "E (⊥ c)", "relative_intensity": 0, "raman_active": true, "kinetic_energy": "Ca 68%, O 16%"}, {"frequency_cm-1": 309, "symmetry": "E (⊥ c)", "relative_intensity": 100, "raman_active": true, "kinetic_energy": "O 80%", "motion": "bends HfO₆ groups"}, {"frequency_cm-1": 318, "symmetry": "A (∥ c)", "relative_intensity": 0, "raman_active": true, "kinetic_energy": "O 97%", "motion": "bends HfO₆ groups"}, {"frequency_cm-1": 335, "symmetry": "A (∥ c)", "relative_intensity": 0, "raman_active": true, "kinetic_energy": "O 100%", "motion": "turns HfO₆ groups"}, {"frequency_cm-1": 400, "symmetry": "E (⊥ c)", "relative_intensity": 5, "raman_active": true, "kinetic_energy": "O 100%", "motion": "bends HfO₆ groups"}, {"frequency_cm-1": 446, "symmetry": "A (∥ c)", "relative_intensity": 12, "raman_active": true, "kinetic_energy": "O 97%"}, {"frequency_cm-1": 476, "symmetry": "E (⊥ c)", "relative_intensity": 8, "raman_active": true, "kinetic_energy": "O 97%", "motion": "stretches Hf–O antisymmetrically"}, {"frequency_cm-1": 498, "symmetry": "A (∥ c)", "relative_intensity": 2, "raman_active": true, "kinetic_energy": "O 99%", "motion": "bends HfO₆ groups"}, {"frequency_cm-1": 501, "symmetry": "E (⊥ c)", "relative_intensity": 9, "raman_active": true, "kinetic_energy": "O 99%", "motion": "stretches Hf–O antisymmetrically"}, {"frequency_cm-1": 667, "symmetry": "A (∥ c)", "relative_intensity": 0, "raman_active": true, "kinetic_energy": "O 100%", "motion": "stretches Hf–O symmetrically"}]}, "structure": {"cell": {"a": 5.916, "c": 14.684}, "sites": [["Ca", "3a", 0, 0, 0], ["La", "3a", 0, 0, 0.2313], ["La", "3a", 0, 0, 0.73], ["Hf", "3a", 0, 0, 0.5034], ["O", "9b", 0.0325, 0.7429, 0.597], ["O", "9b", 0.0631, 0.3349, 0.1027]], "relaxed_in": "r²SCAN", "starting_structure": "a calculated one from the Alexandria database"}, "ground_state": {"method": "r²SCAN", "program": "dft", "energy_above_hull_meV_per_atom": 27, "magnetic_order": "none"}, "notes_on_the_results": {"notes": ["The Born charges, as means over directions and each element's atoms, are 2.52 for Ca, 4.14 for La, 4.79 for Hf and −2.60 for O. A line's dipole needn't follow from the mean Born charges, since their principal values run from −3.48 to −1.77 for O.", "The remaining notes are on the crystal's structure and ground state.", "The crystal lies 27 meV per atom above another structure of this formula, one from OQMD in space group P2_1/c."]}, "run_times": {"this_property": ["r²SCAN DFPT Γ-point phonons, permittivity and Born charges with their ground state (10 atoms, 4×4×4 k-mesh, further k-points of its own for the field's response): 23 s on 16 vCPUs (Intel Xeon)."]}}